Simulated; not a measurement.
{"formula": "Ru2TiSn", "space_group": "Fm-3m", "property": "point defect", "of": {"defect": "interstitial H"}, "method": {"name": "DD-RSH-CAM supercell at one k-point, with the atoms held where r²SCAN left them after a search in PBEsol, and corrected for its size", "program": "VASP 6.6.1, with our DFT code for the band gap and the permittivities, and pydefect 0.10.1 for the correction"}, "notes": ["Charges from +1 to −1 were calculated, in a supercell of 52 atoms whose images lie 9.9 Å apart. There, at one mean-value k-point, away from Γ, VASP relaxed eleven defect structures with PBEsol, and then, with r²SCAN, the best at each charge that the defect held. A relaxation stops, often at its first step in the second functional, once it is predicted to gain under 4 meV more in the first or 8 meV in the second, and that gain is counted. One that runs out of steps may have up to 50 meV left. The size correction (after Kumagai and Oba) uses a static permittivity of 58, from our DFT code's perturbation theory with r²SCAN. That functional gives this crystal a direct gap of only 0.23 eV, so the permittivity is a rough one, from a coarse k-mesh that avoids the points of high symmetry.", "VASP then ran DD-RSH-CAM on three of the defect's structures and on the perfect cell, with the atoms held. Those are the states that were stable in r²SCAN or might become so, and the hybrid hasn't tested any other charge. The valence-band top is the perfect cell's highest level, moved by r²SCAN's step from its k-point to the true top, and the gap of 0.4 eV is DD-RSH-CAM's by our DFT code. These values leave out spin–orbit coupling, which hardly changes the ground state's gap. DD-RSH-CAM's share of exact exchange falls from 100% at short range to 3% at long range, which is the inverse of the crystal's electronic permittivity, and is half way between at 0.3 Å. Where a band edge is made of d levels whose shell isn't full, DD-RSH-CAM's gap can be far too wide: by 1 to 3 eV in the monoxides from MnO to NiO (Liu et al., 2020, J. Phys.: Condens. Matter 32, 015502). In our tests it is 0.7 eV too wide in TiO₂, whose shell is empty, and in LiCoO₂, whose cobalt has no moment, it is 6.5 eV where HSE06 gives 4.2.", "This method has missed carriers that trap themselves on low-spin Co in its oxides, so it may miss one on Ru here, and a level near a band edge may in truth be deeper.", "Only its likeliest places were calculated, so a lower one may have been missed. Only the nearest neighbours are listed, so longer bonds may be left out.", "The remaining notes are on the crystal's structure and ground state.", "In an intermetallic compound, boride, carbide or silicide of a transition metal, the gap in r²SCAN can be too wide as well as too narrow."], "caution": "Some of these results are doubtful; see the notes after them.", "values": {"host_band_gap_eV": 0.42, "stable_charges": [1, 0], "further_charges_may_be_stable": true, "transition_levels": [{"charges": "+1/0", "above_valence_band_eV": null, "below_conduction_band_eV": null}]}, "structure": {"cell": {"a": 6.252}, "sites": [["Ru", "8c", 0.25, 0.25, 0.25], ["Ti", "4a", 0, 0, 0], ["Sn", "4b", 0.5, 0.5, 0.5]], "relaxed_in": "r²SCAN", "starting_structure": "a calculated one from the Materials Cloud three-dimensional crystals database, as copied in the data set Massive Atomic Diversity"}, "ground_state": {"method": "r²SCAN", "program": "our DFT code", "energy_above_hull_meV_per_atom": 0, "magnetic_order": "none"}, "notes_on_the_results": {"notes": ["Those differ slightly, which adds to the error of any difference between the runs, and can by itself fail a check.", "A carrier is widely spread in the hybrid. In so small a cell its exchange with itself and the size correction then make its level too deep, so that isn't settled.", "A charge of −1 isn't counted, since its last carriers are probably the band's own, which only so small a cell holds near the defect.", "As the Fermi level rises through the gap, the defect's charge seems to go from +1 to 0, then −1. (+1/0) isn't settled, and came out 0.19 eV above the valence-band top and 0.23 eV below the conduction-band bottom. (0/−1) isn't settled, and came out 0.41 eV above the valence-band top and 0.01 eV below the conduction-band bottom.", "Counting from the valence-band top, the study from r²SCAN's energies, in HSE06's gap of 0.7 eV, has (+1/0) at 0.58 eV. That puts (+1/0) 0.09 eV below HSE06's conduction-band bottom.", "At a charge of +1, it has 2 Ru at 1.67 Å and 1 Ti at 1.91 Å. At a charge of 0, with one unpaired electron and 50% of the atoms' spin on two Ru, it has 2 Ru at 1.66 to 1.70 Å and 1 Ti at 2.01 Å. At a charge of −1, it has 2 Ru at 1.72 Å and 1 Ti at 2.09 Å.", "At a charge of 0 and −1 a carrier has a wide orbital, which in so small a cell gains up to 0.07 eV too much by exchange with itself, so it may be bound that much less."], "on_the_method": {"known_error": "This sort of defect wasn't checked systematically, but donors' levels deeper than 0.1 eV were 0.4 eV from measured ones on average, and anion vacancies' 0.2 eV."}}, "run_times": {"this_property": ["Our DFT code, r²SCAN DFPT permittivity and Born charges with their ground state (4 atoms, 9×9×9 k-mesh, 22×22×22 k-mesh for the density and further k-points of its own for the field's response): 58 s on 4 vCPUs (AMD EPYC).", "Our DFT code, RPA@r²SCAN dielectric matrix at one q-point with its ground state (4 atoms, 2×2×2 k-mesh, 548 empty bands, 150 eV screening cutoff): 6 s on 4 vCPUs (AMD EPYC).", "Our DFT code, DD-RSH-CAM single point (4 atoms, 6×6×6 k-mesh): 15 s on 16 vCPUs (AMD EPYC).", "Our DFT code, DD-RSH-CAM's screened stand-in single point with band energies (4 atoms, 6×6×6 k-mesh, bands at 2 k-points): 28 s on 16 vCPUs (AMD EPYC).", "Our DFT code, r²SCAN single point (4 atoms, 5×5×5 k-mesh): 4 s on 4 vCPUs (Intel Xeon Platinum 8259CL).", "Our DFT code, HSE06 single point (4 atoms, 6×6×6 k-mesh): 9 s on 16 vCPUs (AMD EPYC).", "Our DFT code, HSE06 single point with band energies (4 atoms, 6×6×6 k-mesh, bands at 2 k-points): 22 s on 16 vCPUs (AMD EPYC).", "Our DFT code, r²SCAN single point with band energies (4 atoms, 7×7×7 k-mesh, bands at 4 k-points): 4 s on 4 vCPUs (AMD EPYC).", "Our DFT code, r²SCAN DFPT permittivity and Born charges with their ground state (4 atoms, 5×5×5 k-mesh): 42 s on 4 vCPUs (AMD EPYC).", "Our DFT code, r²SCAN DFPT Γ-point phonons with their ground state (4 atoms, 5×5×5 k-mesh): 69 s on 4 vCPUs (AMD EPYC).", "pydefect, finite-size charge corrections, 13 runs: 2 to 3 s each on 4 vCPUs (AMD EPYC), summing to 30 s.", "Its runs, timed or not, include those on the perfect crystal, and the semilocal search for the defect's structures."]}}